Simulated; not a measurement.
{"formula": "Co2ZnSi", "space_group": "Fm-3m", "property": "altermagnetism and spin splitting", "method": {"name": "r²SCAN", "program": "dft", "known_error": "Its classing of a given order agreed with a second analysis for all 137 antiferromagnets in our tests, so it is as sure as the calculated order and structure."}, "notes": ["The remaining notes are on the crystal's structure and ground state.", "r²SCAN puts the magnetic metals Cr, Fe and Co too low in energy beside many of their compounds, so one that has been made can seem unstable, most of all where that element is among its competing phases.", "r²SCAN can give a metal moments that are too large, or that the real one lacks, and can choose the wrong order."], "caution": "The crystal's structure or ground state is in some doubt; see the notes after the results.", "structure": {"cell": {"a": 5.573}, "sites": [["Co", "8c", 0.25, 0.25, 0.25], ["Zn", "4a", 0, 0, 0], ["Si", "4b", 0.5, 0.5, 0.5]], "relaxed_in": "r²SCAN", "starting_structure": "a calculated one from the Alexandria database"}, "values": {"is_altermagnet": false, "largest_spin_moment_within_a_sphere_μB": 0.63}, "ground_state": {"method": "r²SCAN", "program": "dft", "energy_above_hull_meV_per_atom": 31, "magnetic_order": "antiferromagnetic"}, "notes_on_the_results": {"notes": ["In the calculated order, spins are opposed in 1/3 of the Co–Co pairs at 2.79 Å and in 2/3 at 3.94 Å. The real crystal's pattern can be another.", "It isn't an altermagnet, since a translation takes one spin's atoms to the other's, which makes the two spins' bands the same at every k-point. None of the orders that were searched is one.", "The remaining notes are on the crystal's structure and ground state.", "The crystal lies 31 meV per atom above another structure of this formula, one from Alexandria in space group P4/mmm.", "In its magnetic order, a distortion strains the crystal by up to 1.6%, which is averaged out in the structure that is given."]}}